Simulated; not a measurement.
{"formula": "Pm3Sm5N8", "space_group": "R-3m", "property": "band gap", "method": {"name": "HSE06, without phonons or spin–orbit coupling", "program": "our DFT code", "known_error": "In our tests on six semiconductors with 4f electrons in the core, HSE06's gap was narrower than the measured one, mostly an edge of absorption, by 0.35 eV on average and by up to 0.6."}, "notes": ["Real 4f levels can lie within the gap, and absorb light below it.", "The remaining notes are on the crystal's structure and ground state.", "Pm and Sm are calculated as trivalent, with their 4f electrons held in the core, so those moments and levels are left out. Their PAW files are pslibrary's, regenerated with an added f projector that was set by agreement with VASP.", "Sm's empty 4f level may really lie below the conduction band, and narrow the gap."], "values": {"band_gap_eV": 0.64, "gap_type": "direct", "valence_top_at": "Γ", "conduction_bottom_at": "Γ", "least_direct_gap_eV": 0.64}, "structure": {"cell": {"a": 7.173, "c": 17.572}, "sites": [["Pm", "9d", 0.5, 0, 0.5], ["Sm", "3a", 0, 0, 0], ["Sm", "3b", 0, 0, 0.5], ["Sm", "9e", 0.5, 0, 0], ["N", "6c", 0, 0, 0.2507], ["N", "18h", 0.1662, 0.8338, 0.5838]], "relaxed_in": "r²SCAN", "starting_structure": "a calculated one from the Alexandria database"}, "ground_state": {"method": "r²SCAN", "program": "our DFT code", "energy_above_hull_meV_per_atom": 1, "band_gap_eV": 0.17, "magnetic_order_without_4f_moments": "none"}, "run_times": {"this_property": ["Our DFT code, HSE06 single point (16 atoms, 4×4×4 k-mesh): 95 s on 16 vCPUs (Intel Xeon).", "Our DFT code, HSE06 single point with band energies (16 atoms, 4×4×4 k-mesh, bands at 3 k-points): 4.5 min on 16 vCPUs (Intel Xeon).", "Together these used 98 vCPU-minutes."]}}